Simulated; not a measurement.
{"formula": "Pd3Pt2Sb2", "space_group": "C2/m", "property": "electric field gradients and quadrupole couplings", "method": {"name": "r²SCAN", "program": "our DFT code", "known_error": "These runs use's own PAW data, which differ from the ground state's."}, "notes": ["The gradients are for atoms at rest. Vzz is the tensor's principal value of largest size. A coupling is the size of eQVzz/h, for the isotope's tabulated quadrupole moment Q (Stone, IAEA, INDC(NDS)-0833, 2021). A site's number counts its element's sites in the structure's order.", "Spin–orbit coupling is left out, which can move the gradients at and beside Pt and Sb. In our tests it moved some heavy elements' by next to nothing, and Bi's in Bi₂Se₃ by over half.", "We haven't compared a gradient at Pt with measurement, so the known error doesn't cover it."], "caution": "Some of these results are doubtful; see the notes after them.", "structure": {"cell": {"a": 8.718, "b": 3.897, "c": 8.276, "beta": 118.21}, "sites": [["Pd", "2a", 0, 0, 0], ["Pd", "4i", 0.2725, 0, 0.3893], ["Pt", "4i", 0.2294, 0, 0.8572], ["Sb", "4i", 0.4884, 0, 0.7448]], "relaxed_in": "r²SCAN", "starting_structure": "a calculated one from the Alexandria database"}, "values": {"sites": {"Pd1": {"Vzz_1e21_V_per_m2": -9.09, "asymmetry": 0.07, "isotope": "105Pd", "quadrupole_coupling_size_MHz": 145, "highest_NQR_line_MHz": 43.5}, "Pd2": {"Vzz_1e21_V_per_m2": 5.94, "asymmetry": 0.24, "isotope": "105Pd", "quadrupole_coupling_size_MHz": 94.9, "highest_NQR_line_MHz": 28.1}, "Pt": {"Vzz_1e21_V_per_m2": 7.81, "asymmetry": 0.41, "Vzz_axis": "at 53° to its shortest bond (to Sb)"}, "Sb": {"Vzz_1e21_V_per_m2": -5.93, "asymmetry": 0.38, "isotope": "121Sb", "quadrupole_coupling_size_MHz": 77.8, "highest_NQR_line_MHz": 22.7}}}, "ground_state": {"method": "r²SCAN", "program": "our DFT code", "energy_above_hull_meV_per_atom": 60, "magnetic_order": "none"}, "notes_on_the_results": {"notes": ["By Löwdin's projections in our DFT code, Pt's d orbitals hold 9.11 electrons, and dxy + dx²−y² − (dxz + dyz)/2 − dz² is −0.02, with z along the axis of Vzz. These counts move charge from anions to cations, so they compare only between sites with like neighbours, and to about 0.03 electron. A positive imbalance makes Vzz more positive, but uneven p orbitals, which aren't counted, often outweigh it.", "The gradient at Pd1, Pd2 and Pt is what is left of large parts that cancel. In our repeats of gradients over 0.3 × 10²¹ V/m² that passed our other checks, our DFT code's and VASP's sizes differed by over a quarter at 3 of 36 sites of Pd.", "At Pd1, Pd2 and Sb, a coarser mesh of k-points may change the gradient by up to a quarter, or by 0.04 × 10²¹ V/m² where it is small."]}, "run_times": {"this_property": ["Our DFT code, r²SCAN single point with electric field gradients (7 atoms, 3,456 k-points): 83 s on 16 vCPUs (Intel Xeon).", "Our DFT code, r²SCAN single point with electric field gradients on a coarser k-mesh as a check (7 atoms, 1,620 k-points): 2.4 min on 4 vCPUs (Intel Xeon).", "Our DFT code, r²SCAN single point (7 atoms, 800 k-points): 14 s on 16 vCPUs (AMD EPYC).", "Together these used 36 vCPU-minutes."]}}